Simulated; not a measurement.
{"formula": "LaBi2O4F", "space_group": "P4/mmm", "property": "Bader charges", "method": {"name": "r²SCAN, with Bader's analysis of the density", "program": "our DFT code", "known_error": "In our tests on over 100 crystals, our DFT code's and VASP's mean charges of an element differed by 0.01 e in the median, and by about 0.3 e at most, in perchlorates, where our DFT code's match a calculation with all the electrons."}, "notes": ["A Bader charge is not an oxidation state: in a salt it's usually smaller, and in an alloy it also counts how the atoms share the space.", "Our own script averages the atoms' charges, and gives any maximum of the density on a bond between two like atoms of a non-metal or metalloid to those atoms.", "The values leave out spin–orbit coupling.", "The remaining notes are on the crystal's structure and ground state.", "The gap in r²SCAN is typically 20 to 30% too narrow, by our tests.", "With spin–orbit coupling a gap in r²SCAN is usually too narrow, so it needn't be nearer the real one than the gap without."], "values": {"mean_charges_e": {"La": 2.18, "Bi": 1.92, "O": -1.29, "F": -0.85}, "mean_basin_volumes_Å3": {"La": 17.4, "Bi": 21.0, "O": 13.6, "F": 19.2}}, "structure": {"cell": {"a": 3.895, "c": 8.767}, "sites": [["La", "1a", 0, 0, 0], ["Bi", "2h", 0.5, 0.5, 0.2995], ["O", "4i", 0, 0.5, 0.1755], ["F", "1b", 0, 0, 0.5]], "relaxed_in": "r²SCAN", "starting_structure": "a calculated one from the Open Quantum Materials Database"}, "ground_state": {"method": "r²SCAN", "program": "our DFT code", "energy_above_hull_meV_per_atom": 89, "magnetic_order": "none"}, "run_times": {"this_property": ["Our DFT code, r²SCAN single point with Bader charges (8 atoms, 294 k-points): 8 s on 4 vCPUs (AMD EPYC)."]}}